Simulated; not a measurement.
{"title": "On bare MgO(100), Hacac hands one acac to one Mg atom, while the rest of it bonds to an O atom", "sort": "barrier of a ligand's transfer to an oxide", "process": "A model of a step in thermal atomic layer etching. Materials and reagents are varied systematically, so this pair needn't be a known or workable etch.", "equation": "O* + Hacac → O–H* + acac*", "notation": "A star marks what is bound to the surface. Each gas is the one written molecule, though some would condense or form dimers, as those of Al and Ga do strongly. acac is acetylacetonate.", "surface": "bare MgO(100). The reacting atom is one of the top Mg atoms, chosen for its low coordination. It starts with 5 O as neighbours. Only paths that hand the ligand to that atom were searched.", "series": [{"series": "On oxides, Hacac hands one acac to a metal atom, while the rest of it bonds to an O atom", "what_changes": "the surface", "here": "bare MgO(100)"}, {"series": "On the (100) face of a rock-salt oxide, Hacac hands one acac to a metal atom, while the rest of it bonds to an O atom", "what_changes": "the compound", "here": "MgO"}, {"series": "On bare MgO(100), HL hands one L to one Mg atom, while the rest of it bonds to an O atom", "what_changes": "the ligand L", "here": "acac"}], "method": {"slab": "The slab was cut from the bulk crystal, with 3 planes, of which the lowest is held. Its back is bare and relaxed. For this record DFT relaxed all but the 32 held atoms of the slab's 96 (Mg₄₈O₄₈), in a periodic cell of 11.87 by 11.87 Å at 90° (1.41 nm²) that is 22.5 Å high.", "dft": "Plane-wave PAW DFT, with a cutoff of 540 eV (around which the plane waves fade out), the Γ point alone, Gaussian smearing of 0.02 eV and a dipole correction. Each gas is one molecule in a box, at the same cutoff. Structures were converged on r²SCAN+rVV10's own forces, to 0.03 eV/Å unless a doubt says otherwise, by our optimiser, in which a learned potential only chooses the next point. Each energy is then a single point with a search for lower electronic states, magnetic ones included. The values in HSE06-D3(BJ), rev-vdW-DF2, RPBE and ωB97M-V are such single points on r²SCAN+rVV10's structures, and not those methods' own minima or saddles. RPBE has no dispersion term, so can put a state that dispersion binds, as it does a large adsorbed molecule, far too high.", "search": "Paths were searched with the potential PET-MAD (PET-MAD-S 1.6, learned from r²SCAN without spin), with D3(BJ) added. From 16 choices of reacting atoms it relaxed 224 poses with the bonds half made, tried to climb from 32 of them to saddles, and drove the bonds from 20 other starts, and found 43 paths, repeats included. The choices were of these sorts: H goes to a bridging O of the same Mg atom; H goes to a bridging O that isn't bonded to that Mg atom. One of the lowest paths was then tried in DFT. A lower path, or another reaction altogether, may exist. Any barrier between the gas and the path's start wasn't searched for in DFT.", "warnings": "The optimiser's points go through the program's interface for dynamics, which can warn of a trajectory's energy whenever the search jumps to an unrelated structure. A real change of electronic state at a given structure shows against its single point, and is then listed as a doubt."}, "known_errors": ["This sort of step hasn't been checked against measurements on surfaces.", "A search with twice the effort and another seed led DFT to a highest saddle or a product over 0.1 eV lower in 8 of 28 repeated cases (by up to 1.19 eV), and to another sort of outcome in 3. On bare oxides alone, it found a lower one in 4 of 7. A finer k-mesh changed 14 cases' energies by 0.003 eV on average (0.4% of their mean size), and by at most 0.01.", "Molecules and crystals passed our check of the changes between like cases, against measured or tabulated enthalpies, which include the vibrations that these energies lack. r²SCAN+rVV10's mean errors, with their shares of the enthalpies' mean size, were 0.17 eV (5%) for 19 sublimations of halides, 0.10 eV (9%) for 13 gaseous dimers and adducts, 0.31 eV (33%) for 9 gas reactions that each exchange two to four F for Cl (half of it from InF₃ alone) and 0.33 eV (35%) for 4 reactions that form gaseous acetylacetonates. In the first two groups its values mostly lie above the enthalpies. On r²SCAN+rVV10's structures the four shares were 4, 8, 50 and 52% in HSE06-D3(BJ); 11, 10, 39 and 46% in rev-vdW-DF2; 43, 42, 41 and 53% in RPBE; 4, 5, 35 and 24% in ωB97M-V.", "Energies are electronic ones, extrapolated to no smearing, with no zero-point, thermal or entropy terms and no spin–orbit coupling. They hold for this slab and coverage, and the slab's size wasn't varied for this case."], "reacting_bonds": {"site_and_mechanism": "H goes to a bridging O of the same Mg atom", "bonds_to_form": ["O98–Mg74", "H97–O89"], "bonds_to_break": ["H97–O104"], "bonds_free_to_break_or_stay": ["O89–Mg74"]}, "outcome": "No barrier was found along this path. DFT followed it downhill to the reacted state. It starts 0.28 eV below the reactants apart, with the gas's nearest atom 3.4 Å from one of the surface's. That took a rough scan of the bonds' lengths out of a shallow minimum, which rose by no more than 0.01 eV. The gas can also stay whole, as the adsorbed complex, and the barrier from that is unknown.", "values": [{"quantity": "barrier from the path's start to its end", "definition": "No saddle was found, in r²SCAN+rVV10. The other methods didn't test that.", "eV": {"r²SCAN+rVV10": 0.0}}, {"quantity": "adsorption energy", "definition": "The energy of the adsorbed complex less that of the reactants apart. It's negative where the gas binds, before it reacts. Only places near the reacting sites were searched.", "eV": {"r²SCAN+rVV10": -0.96, "HSE06-D3(BJ)": -1.07, "rev-vdW-DF2": -0.75, "RPBE": 0.22, "ωB97M-V": -0.97}, "agreement": "The slab's 4 methods with dispersion agree on the sign, and span 0.32 eV, or 33% of r²SCAN+rVV10's value. RPBE, without dispersion, has the opposite sign to r²SCAN+rVV10."}, {"quantity": "reaction energy", "definition": "The energy of the path's end less that of the reactants apart. It's negative where the step releases energy. The product is the minimum in which this path ends, and may not be the lowest.", "eV": {"r²SCAN+rVV10": -1.43, "HSE06-D3(BJ)": -1.56, "rev-vdW-DF2": -1.09, "RPBE": -0.05, "ωB97M-V": -1.46}, "agreement": "The slab's 4 methods with dispersion agree on the sign, and span 0.47 eV, or 33% of r²SCAN+rVV10's value. RPBE, without dispersion, has the same sign as r²SCAN+rVV10."}], "states": {"about": "All of these are r²SCAN+rVV10's, unless a key names another method. An atom's number is its place in the cell, and a bonded neighbour is any atom within about 1.3 times the sum of the covalent radii, which at a saddle can be a mere contact. Energies count from the surface before the step, with any arriving gas far away. Stiff vibrations are the harmonic ones above 1300 cm⁻¹, of the atoms around the reacting bonds alone. A slab's gap and edges are those of the whole thin slab at its k-points, surface states and underside included, so they aren't the material's own. Where a molecule has no bound empty level, its LUMO is a state of its box. The dipole is the whole cell's, and is positive where its positive end is on top.", "in_order": [{"state": "the surface before the step", "is": "a minimum", "lengths_Å": {"O89–Mg74": 2.1}, "bonded_neighbours_Å": {"Mg74": "O58 2.08, O90 2.10, O89 2.10, O85 2.10, O86 2.10", "O89": "Mg74 2.10, Mg73 2.10, Mg78 2.10, Mg77 2.10, Mg41 2.12"}, "bader_charges_e": {"Mg74": 1.74, "O89": -1.74}, "gap_eV": {"r²SCAN+rVV10": 4.09, "HSE06-D3(BJ)": 4.89}, "band_edges_from_the_vacuum_eV": {"r²SCAN+rVV10": {"highest_filled": -5.45, "lowest_empty": -1.36}, "HSE06-D3(BJ)": {"highest_filled": -6.1, "lowest_empty": -1.22}}, "dipole_e_Å": 0.0}, {"state": "the arriving gas", "is": "a molecule of C₅H₈O₂", "lengths_Å": {"H97–O104": 1.03}, "stiff_vibrations_per_cm": [1336, 1555, 1634, 2607], "bonded_neighbours_Å": {"H97": "O104 1.03", "O98": "C99 1.25", "O104": "H97 1.03, C102 1.31"}, "bader_charges_e": {"H97": 0.64, "O98": -1.2, "O104": -1.2}, "homo_lumo_gap_eV": {"r²SCAN+rVV10": 4.08, "HSE06-D3(BJ)": 4.96}}, {"state": "the adsorbed complex", "is": "a minimum off the path, the lowest that was found with the gas whole, which may lie at another site", "energy_eV": -0.96, "lengths_Å": {"H97–O104": 1.03, "O98–Mg73": 2.25, "O104–Mg74": 2.34}, "stiff_vibrations_per_cm": [1306, 1512, 1571, 2579], "bonded_neighbours_Å": {"Mg73": "O92 2.10, O88 2.12, O89 2.12, O85 2.13, O57 2.17, O98 2.25", "Mg74": "O90 2.10, O89 2.11, O86 2.11, O58 2.12, O85 2.12, O104 2.34", "H97": "O104 1.03", "O98": "C99 1.26, Mg73 2.25", "O104": "H97 1.03, C102 1.32, Mg74 2.34"}, "bader_charges_e": {"Mg73": 1.75, "Mg74": 1.75, "H97": 0.65, "O98": -1.26, "O104": -1.24, "sum over the atoms from the gas": -0.08}, "gap_eV": {"r²SCAN+rVV10": 2.37, "HSE06-D3(BJ)": 3.41}, "dipole_e_Å": 0.49, "other_bonds_since_the_reactants": "Mg73–O98 and Mg74–O104 formed"}, {"state": "the path's start", "is": "no minimum, but the point from which DFT's free relaxation began, as the potential's search placed it", "energy_eV": -0.28, "lengths_Å": {"O98–Mg74": 3.38, "H97–O89": 3.36, "H97–O104": 1.02, "O89–Mg74": 2.1}}, {"state": "the path's end", "is": "a minimum", "energy_eV": -1.43, "lengths_Å": {"O98–Mg74": 2.11, "H97–O89": 0.99, "H97–O104": 1.81, "O89–Mg74": 2.18}, "stiff_vibrations_per_cm": [1481, 1580, 3321], "bonded_neighbours_Å": {"Mg74": "O86 2.04, O98 2.11, O85 2.11, O90 2.14, O89 2.18, O58 2.22", "O89": "H97 0.99, Mg41 2.13, Mg74 2.18, Mg73 2.19, Mg77 2.20, Mg78 2.22", "H97": "O89 0.99", "O98": "C99 1.26, Mg74 2.11", "O104": "C102 1.27, Mg77 2.14"}, "bader_charges_e": {"Mg74": 1.76, "O89": -1.56, "H97": 0.62, "O98": -1.31, "O104": -1.31, "sum over the atoms from the gas": -0.3}, "gap_eV": {"r²SCAN+rVV10": 3.77, "HSE06-D3(BJ)": 4.73}, "dipole_e_Å": -0.07, "other_bonds_since_the_reactants": "Mg77–O104 formed"}]}, "structures": {"about": "Positions in Å of the reacting groups and the atoms that hold them, with the vacuum along +z. The minima and saddles are r²SCAN+rVV10's. The slab is periodic in its plane, so two bonded atoms may be printed a cell apart.", "the path's start": "Mg41 7.39 1.48 8.13; O58 5.91 2.96 8.13; Mg73 5.91 -0.01 10.20; Mg74 5.91 2.96 10.24; Mg77 8.88 0.00 10.21; Mg78 8.87 2.96 10.21; O85 4.43 1.47 10.24; O86 4.43 4.45 10.24; O89 7.39 1.48 10.25; O90 7.40 4.45 10.25; H97 6.92 1.89 13.54; O98 5.84 2.98 13.62; C99 6.33 3.73 14.50; C100 5.60 4.98 14.89; C101 7.55 3.40 15.15; C102 8.24 2.27 14.80; C103 9.51 1.83 15.43; O104 7.79 1.46 13.86; H105 6.23 5.85 14.68; H106 5.40 4.99 15.96; H107 4.67 5.07 14.34; H108 7.95 4.05 15.92; H109 9.37 0.86 15.91; H110 9.86 2.55 16.17; H111 10.27 1.70 14.66", "the path's end": "Mg41 7.40 1.48 8.09; O58 5.92 2.95 8.15; Mg73 5.84 -0.08 10.18; Mg74 5.84 3.01 10.36; Mg77 8.94 -0.08 10.36; Mg78 8.95 3.04 10.21; O85 4.42 1.45 10.22; O86 4.41 4.46 10.24; O89 7.38 1.47 10.22; O90 7.42 4.46 10.23; H97 7.40 1.40 11.21; O98 6.37 2.59 12.36; C99 7.26 3.21 13.00; C100 6.90 4.58 13.54; C101 8.55 2.72 13.29; C102 9.07 1.43 13.04; C103 10.44 1.11 13.58; O104 8.50 0.53 12.36; H105 7.74 5.27 13.47; H106 6.64 4.49 14.60; H107 6.03 4.97 13.01; H108 9.18 3.37 13.88; H109 10.49 0.06 13.85; H110 10.72 1.73 14.43; H111 11.16 1.29 12.78"}, "run_times": ["search for a molecule's low forms with the learned potential OrbMol-v2 (15 atoms): 105 s on 8 vCPUs (AMD EPYC).", "search for the step's paths with the learned potential PET-MAD and D3(BJ) (111 atoms): 2,260 s on 16 vCPUs (Intel Xeon).", "r²SCAN+rVV10 relaxation, with the learned potential PET-MAD choosing the steps, 7 runs (96 to 111 atoms): 31 to 324 s each on 16 vCPUs (AMD EPYC, Intel Xeon).", "r²SCAN+rVV10 single point, with a search for lower electronic states, 9 runs (96 to 111 atoms): 44 to 164 s each on 16 vCPUs (AMD EPYC, Intel Xeon).", "r²SCAN+rVV10 relaxation of a molecule in the DFT code, with the learned potential PET-MAD choosing the steps (15 atoms): 26 s on 8 vCPUs (AMD EPYC).", "r²SCAN+rVV10 single point of a molecule in the DFT code, with a search for lower electronic states, 2 runs (15 atoms): 35 to 48 s each on 8 vCPUs (AMD EPYC).", "r²SCAN+rVV10 search for saddles and their ends in the DFT code, with the learned potential PET-MAD choosing the steps (111 atoms): 393 s on 16 vCPUs (AMD EPYC).", "rev-vdW-DF2 single point of a molecule in the DFT code, with a search for lower electronic states, 2 runs (15 atoms): 24 to 30 s each on 8 vCPUs (AMD EPYC).", "RPBE single point of a molecule in the DFT code, with a search for lower electronic states, 2 runs (15 atoms): 13 to 18 s each on 8 vCPUs (AMD EPYC).", "HSE06-D3(BJ) single point of a molecule in the DFT code, with a search for lower electronic states (15 atoms): 35 s on 8 vCPUs (AMD EPYC).", "ωB97M-V single point of a molecule in the DFT code, with a search for lower electronic states (15 atoms): 82 s on 8 vCPUs (AMD EPYC).", "rev-vdW-DF2 single point, with a search for lower electronic states, 3 runs (96 to 111 atoms): 24 to 45 s each on 16 vCPUs (AMD EPYC).", "RPBE single point, with a search for lower electronic states, 3 runs (96 to 111 atoms): 19 to 68 s each on 16 vCPUs (AMD EPYC, Intel Xeon).", "HSE06-D3(BJ) single point, with a search for lower electronic states, 2 runs (96 to 111 atoms): 195 to 513 s each on 16 vCPUs (AMD EPYC, Intel Xeon).", "ωB97M-V single point, with a search for lower electronic states, 2 runs (96 to 111 atoms): 357 to 625 s each on 16 vCPUs (AMD EPYC).", "rev-vdW-DF2 single points on 2 structures in the DFT code, with a search for lower electronic states (111 atoms): 99 s on 16 vCPUs (Intel Xeon).", "RPBE single points on 2 structures in the DFT code, with a search for lower electronic states (111 atoms): 57 s on 16 vCPUs (AMD EPYC).", "HSE06-D3(BJ) single points on 2 structures in the DFT code, with a search for lower electronic states (111 atoms): 517 s on 16 vCPUs (AMD EPYC).", "ωB97M-V single points on 2 structures in the DFT code, with a search for lower electronic states (111 atoms): 2,487 s on 16 vCPUs (Intel Xeon).", "r²SCAN+rVV10 force constants by finite differences in the DFT code, 3 runs (96 to 111 atoms): 533 to 896 s each on 16 vCPUs (AMD EPYC, Intel Xeon).", "r²SCAN+rVV10 force constants by finite differences in the DFT code (15 atoms): 125 s on 8 vCPUs (AMD EPYC).", "search for low forms with the learned potential PET-MAD and D3(BJ), 4 runs (97 to 111 atoms): 1,052 to 2,133 s each on 16 vCPUs (AMD EPYC).", "search for low forms with the learned potential PET-MAD and D3(BJ) (96 atoms): 1,757 s on 32 vCPUs (AMD EPYC).", "HSE06-D3(BJ) single point, with a search for lower electronic states (96 atoms): 13 s on one H100.", "ωB97M-V single point, with a search for lower electronic states (96 atoms): 21 s on one H200.", "r²SCAN+rVV10 relaxation of a molecule in the DFT code, with the learned potential OrbMol-v2 choosing the steps (15 atoms): 28 s on 16 vCPUs (AMD EPYC).", "HSE06-D3(BJ) single point of a molecule in the DFT code, with a search for lower electronic states (15 atoms): 13 s on one H200.", "ωB97M-V single point of a molecule in the DFT code, with a search for lower electronic states (15 atoms): 21 s on one H200."]}